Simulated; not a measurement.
{"formula": "MnThTe3", "space_group": "Cmcm", "property": "phonon spectrum", "method": {"name": "harmonic phonons by finite displacements in r²SCAN+rVV10", "program": "The DFT code for the forces and phonopy 4.13 for the interpolation, with our own scripts for the force constants and sums", "known_error": "In our tests of r²SCAN on magnetic insulators, mostly with a U, the highest optical frequency at Γ, without any longitudinal shift, was typically 1% from the measured one and at worst 35% (17 crystals), and the entropy, which lacks the spins' part, up to 22% too low (4)."}, "notes": ["The force constants are from frozen waves at 8 distinct wavevectors, on a superlattice that is at least 8 Å across.", "Its magnetic state has less symmetry than its space group, as has any distortion that comes with it, which can split modes, and where it makes two kinds of one named point, the softer is listed.", "The LO–TO splitting is from Born charges and ε∞ found by perturbation theory with PBEsol+U, on the crystal as relaxed in PBEsol+U, with a U of 3.9 eV on Mn, so the longitudinal modes and the highest frequency are less sure than the rest.", "The optical frequencies at Γ are without the shift of the longitudinal modes.", "On a superlattice under 10 Å across the displacements may be off by 5% or more, since it has few of the long waves on which they rest.", "The sums over the modes are given whether or not the crystal survives to each temperature, and leave out anharmonicity, thermal expansion and the spins' part.", "An instability between the calculated wavevectors could be missed, as could a weak one to a uniform strain.", "The Debye temperature is that of a Debye spectrum with the same mean frequency, and can lie far from the usual one, which rests on the sound waves.", "The dispersion's lines are in the reciprocal axes of the conventional cell, and run from Γ up to the wave that doubles the primitive cell. A point with * is interpolated, which is least sure for the lowest branches, and can make a real mode imaginary. At ζ = 0 the longitudinal modes have their shift for that direction. On a superlattice under 10 Å across, a low mode with * can be off by half or more, as one was in our test of HfVGe. The moments make some equivalent directions unlike. Each line is only one of those, and its indices don't say which.", "Wavevectors q are in the reciprocal axes of the conventional cell. After ≡ comes the shortest equivalent one.", "The vibrations are calculated without spin–orbit coupling, which can shift them with such heavy atoms.", "The remaining notes are on the crystal's structure and ground state.", "Without a U, the gap in r²SCAN+rVV10 of a compound with moments on an open d shell can be several times too narrow.", "With spin–orbit coupling a gap in r²SCAN+rVV10 is usually too narrow, so it needn't be nearer the real one than the gap without.", "r²SCAN+rVV10 can choose the wrong magnetic order, or give one to a crystal that really has none."], "caution": "The crystal's structure or ground state is in some doubt; see the notes after the results.", "values": {"has_imaginary_modes": false, "highest_frequency_cm-1": 222, "optical_frequencies_at_gamma_cm-1": [55, 56, 59, 62, 66, 69, 83, 86, 91, 97, 101, 101, 102, 104, 104, 108, 116, 117, 121, 122, 128, 129, 139, 140, 149, 198, 215], "highest_longitudinal_frequency_at_gamma_cm-1": 222, "frequencies_at_zone_boundary_cm-1": {"q = (0, 0, 1/2)": [32, 32, 34, 34, 59, 59, 60, 60, 82, 82, 95, 95, 95, 95, 98, 98, 107, 107, 108, 108, 119, 119, 132, 132, 139, 139, 139, 139, 214, 214], "q = (1, 0, 0) ≡ (0, 1, 0)": [34, 38, 42, 42, 48, 53, 57, 61, 70, 81, 86, 88, 89, 90, 92, 93, 112, 113, 115, 118, 118, 129, 129, 129, 136, 143, 145, 153, 207, 214], "q = (1, 0, 1/2) ≡ (0, 1, 1/2)": [40, 40, 41, 41, 50, 50, 62, 62, 77, 77, 91, 91, 95, 95, 101, 101, 103, 103, 114, 114, 118, 118, 126, 126, 142, 142, 149, 149, 210, 210], "q = (1/2, 1/2, 0)": [45, 48, 54, 61, 62, 66, 70, 72, 83, 85, 88, 91, 94, 100, 102, 102, 107, 107, 113, 114, 123, 125, 127, 127, 133, 141, 142, 144, 196, 214], "q = (1/2, 1/2, 1/2)": [49, 49, 59, 59, 70, 70, 72, 72, 79, 79, 91, 91, 96, 96, 102, 102, 109, 109, 117, 117, 123, 123, 126, 126, 132, 132, 143, 143, 207, 207]}, "dispersion_cm-1": {"(ζ, 0, 0)": {"ζ = 0": [0, 0, 0, 55, 56, 62, 63, 66, 69, 83, 86, 91, 97, 101, 101, 102, 104, 105, 108, 117, 121, 122, 128, 129, 139, 140, 149, 157, 198, 215], "ζ = 1/2*": [47, 52, 52, 53, 65, 69, 71, 72, 79, 83, 86, 91, 97, 100, 101, 103, 106, 112, 113, 118, 121, 124, 124, 130, 131, 139, 143, 146, 196, 214], "ζ = 1": [34, 38, 42, 42, 48, 53, 57, 61, 70, 81, 86, 88, 89, 90, 92, 93, 112, 113, 115, 118, 118, 129, 129, 129, 136, 143, 145, 153, 207, 214]}, "(0, ζ, 0)": {"ζ = 0": [0, 0, 0, 55, 56, 59, 62, 66, 69, 83, 86, 91, 97, 101, 102, 104, 104, 108, 113, 116, 117, 121, 122, 129, 137, 140, 149, 150, 206, 215], "ζ = 1/2*": [22, 23, 34, 47, 54, 58, 58, 62, 67, 81, 89, 89, 90, 94, 100, 101, 112, 113, 115, 115, 118, 124, 127, 128, 134, 144, 147, 151, 207, 215], "ζ = 1": [34, 38, 42, 42, 48, 53, 57, 61, 70, 81, 86, 88, 89, 90, 92, 93, 112, 113, 115, 118, 118, 129, 129, 129, 136, 143, 145, 153, 207, 214]}, "(0, 0, ζ)": {"ζ = 0": [0, 0, 0, 55, 56, 59, 62, 67, 70, 83, 86, 91, 97, 101, 101, 102, 104, 106, 108, 116, 117, 121, 128, 129, 139, 140, 141, 149, 198, 222], "ζ = 1/4*": [16, 18, 32, 47, 48, 60, 60, 73, 77, 82, 87, 92, 97, 100, 100, 100, 104, 106, 110, 113, 117, 121, 129, 134, 138, 139, 142, 143, 204, 220], "ζ = 1/2": [32, 32, 34, 34, 59, 59, 60, 60, 82, 82, 95, 95, 95, 95, 98, 98, 107, 107, 108, 108, 119, 119, 132, 132, 139, 139, 139, 139, 214, 214]}}, "density_of_states": {"bin_width_cm-1": 20, "percent_of_modes": [0, 4, 12, 14, 19, 19, 19, 7, 0, 1, 6, 0]}, "mean_frequency_cm-1": 103, "mean_frequency_by_element_cm-1": {"Mn": 118, "Th": 88, "Te": 103}, "debye_temperature_of_the_mean_frequency_K": 198, "widest_gap_cm-1": 39, "branch_groups": [{"branches": 28, "range_cm-1": [0, 157], "kinetic_energy_percent": {"Te": 63, "Th": 21, "Mn": 16}}, {"branches": 2, "range_cm-1": [196, 222], "kinetic_energy_percent": {"Mn": 76, "Te": 24}}], "zero_point_energy_meV_per_atom": 19.2, "vibrational_free_energy_meV_per_atom": {"50 K": 18, "100 K": 11, "200 K": -19, "298 K": -60, "600 K": -230, "1000 K": -516}, "vibrational_entropy_J_per_K_mol_atoms": {"50 K": 7.8, "100 K": 19.7, "200 K": 35.2, "298 K": 44.8, "600 K": 62.0, "1000 K": 74.7}, "isochoric_heat_capacity_J_per_K_mol_atoms": {"50 K": 13.1, "100 K": 20.5, "200 K": 23.7, "298 K": 24.4, "600 K": 24.8, "1000 K": 24.9}, "isochoric_specific_heat_at_298_K_J_per_g_K": 0.182, "mean_on_site_force_constant_N_per_m": {"Mn": 55, "Th": 125, "Te": 89}, "rms_displacement_along_one_axis_at_298_K_Å": {"Mn": 0.138, "Th": 0.092, "Te": 0.096}, "rms_displacement_along_one_axis_at_0_K_Å": {"Mn": 0.057, "Th": 0.032, "Te": 0.039}, "rms_displacement_by_axis_at_298_K_Å": {"Mn": {"a": 0.159, "b": 0.141, "c": 0.11}, "Th": {"a": 0.079, "b": 0.104, "c": 0.092}, "Te": {"a": 0.096, "b": 0.1, "c": 0.091}}}, "structure": {"cell": {"a": 4.295, "b": 13.674, "c": 10.011}, "sites": [["Mn", "4a", 0, 0, 0], ["Th", "4c", 0, 0.2484, 0.25], ["Te", "4c", 0, 0.9187, 0.25], ["Te", "8f", 0, 0.3565, 0.5557]], "relaxed_in": "r²SCAN+rVV10", "starting_structure": "a guess, made by putting other elements into another crystal's structure, and relaxing or resizing it with learned potentials"}, "ground_state": {"method": "r²SCAN+rVV10", "program": "dft", "energy_above_hull_meV_per_atom": 0, "magnetic_order": "antiferromagnetic"}, "notes_on_the_results": {"notes": ["The zone's boundary is listed only where a wave doubles the cell. The softest mode there has 53% of its kinetic energy on Te and 38% on Th, and moves the atoms mostly along b.", "The forces are those of its calculated antiferromagnetic order at 0 K.", "The remaining notes are on the crystal's structure and ground state.", "The ground state's band edges weren't searched for again with spin–orbit coupling, so its gap with that may be too wide."]}, "run_times": {"this_property": ["r²SCAN+rVV10 single point, 83 runs (spin-polarised): from 84 s (20 atoms, 96 k-points) to 8.2 min (40 atoms, 48 k-points) on 16 vCPUs (Intel Xeon), summing to 6.2 h.", "PBEsol+U single point, 4 runs (20 atoms, spin-polarised): from 15 s (12 k-points, light settings) to 31 s (20 k-points) on 4 vCPUs (Intel Xeon), summing to 83 s.", "PBEsol+U single point, 2 runs (20 atoms, spin-polarised): 26 s (72 k-points) and 38 s (96 k-points) on 16 vCPUs (Intel Xeon).", "PBEsol+U search for the lowest filling of the orbitals, 2 runs (20 atoms, 6 k-points, spin-polarised, light settings): 12 to 40 s each on 4 vCPUs (Intel Xeon).", "PBEsol+U relaxation (20 atoms, 36 k-points, spin-polarised, 6 steps): 39 s on 16 vCPUs (Intel Xeon).", "PBEsol+U single point with band energies, 2 runs (20 atoms, 72 k-points, spin-polarised): 52 s (bands at 27 k-points) and 2.6 min (bands at 109 k-points) on 16 vCPUs (Intel Xeon).", "PBEsol+U DFPT permittivity and Born charges with their ground state (20 atoms, 72 k-points, further k-points of its own for the field's response, spin-polarised): 13 min on 16 vCPUs (Intel Xeon).", "phonopy, phonon spectrum and thermal properties from given force constants (10 atoms): 2 s on 4 vCPUs (Intel Xeon).", "phonopy, phonon density of states from given force constants (10 atoms): 1 s on 4 vCPUs (Intel Xeon).", "phonopy, phonon dispersion from given force constants (10 atoms): 1 s on 4 vCPUs (Intel Xeon).", "Together these used 105 vCPU-hours."]}}